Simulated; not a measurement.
{"formula": "La4CoRu3Si4", "space_group": "P-4m2", "property": "relaxed structure and formation energy", "method": {"name": "r²SCAN", "program": "dft", "known_error": "On alloys and other crystals with few anions or none in our tests, it missed measured formation enthalpies by 0.05 eV per atom and volumes by 1.5% on average. Its competing phases and elements may have used any of our builds. Put on one zero, their energies agreed within 0.13 meV per atom in nine of ten, but about one magnetic run in fifty ended in another state."}, "notes": ["A learned potential took the relaxation's first steps, and DFT finished it. No distortion of lower symmetry was looked for, except any that an order of spins or orbitals brings, so the crystal may be unstable against one.", "The hull is built from a list of measured and predicted phases of these elements, in the same method. Most of those were relaxed by a learned potential and then loosely by DFT, which in a few left the potential's cell as it was.", "In our tests the cohesive energies of 22 transition metals missed by 0.4 eV per atom on average, and a compound carries its elements' errors in proportion.", "The states at the Fermi level are averaged over about 0.1 eV.", "A label such as La1 counts that element's sites, in the structure's order.", "Our list of phases has no other structure of this formula, so none was compared.", "r²SCAN puts the magnetic metals Cr, Fe and Co too low in energy beside many of their compounds, so one that has been made can seem unstable, most of all where that element is among its competing phases. In our tests, the formation energies of CoSb, Co₂P, Zr₂Co, HfCo₂, FeGe, FeSi and Cr₃Si lay about 0.1 to 0.2 eV per atom above measured ones, but those of Pt's alloys with Cr or Fe (CrPt₃, FePt, FePt₃ and Fe₃Pt) lay about as far below."], "values": {"formation_energy_eV_per_atom": -0.781, "energy_above_hull_meV_per_atom": 14, "cohesive_energy_eV_per_atom": 5.62, "band_gap_eV": 0.0, "states_at_fermi_level_per_eV_per_atom": 0.64, "unenhanced_sommerfeld_coefficient_mJ_per_K2_per_mol_of_atoms": 1.5, "density_g_per_cm3": 6.73, "volume_Å3_per_atom": 21.19, "magnetic_order": "none", "dimensions_of_bonding": 3, "is_polar": false, "nearest_neighbours_Å": {"Co–Si": 2.4, "Ru–Si": 2.4, "La–Co": 3.08, "La–Ru": 3.08}, "neighbours": {"La1": "2 Co at 3.08 Å, 2 Ru at 3.08 Å, 6 Si (4 at 3.14, 1 at 3.45 and 1 at 3.83 Å) and 4 La at 4.02 Å", "La2": "4 Ru at 3.10 Å, 6 Si (4 at 3.16, 1 at 3.47 and 1 at 3.80 Å) and 4 La at 4.02 Å", "Co": "4 Si at 2.40 Å, 4 Ru at 2.96 Å and 4 La at 3.08 Å", "Ru1": "4 Si at 2.40 Å, 4 Co at 2.96 Å and 4 La at 3.08 Å", "Ru2 and Ru3": "4 Si at 2.40 Å, 4 Ru at 2.96 Å and 4 La at 3.10 Å", "Si1": "4 Ru at 2.40 Å, 6 La (4 at 3.16, 1 at 3.47 and 1 at 3.83 Å) and 4 Si at 3.79 Å", "Si2": "2 Co at 2.40 Å, 2 Ru at 2.40 Å, 6 La (4 at 3.14, 1 at 3.45 and 1 at 3.80 Å) and 4 Si at 3.79 Å"}, "lowest_mixture_of_other_formulas": [{"formula": "LaRuSi", "space_group": "P4/nmm", "share_of_atoms": 0.75, "formation_energy_eV_per_atom": -0.846, "structure_is_from": "the Materials Project"}, {"formula": "LaCoSi", "space_group": "P4/nmm", "share_of_atoms": 0.25, "formation_energy_eV_per_atom": -0.642, "structure_is_from": "the Materials Project"}], "energy_above_that_mixture_meV_per_atom": 14}, "structure": {"cell": {"a": 4.18, "c": 14.554}, "sites": [["La", "2g", 0, 0.5, 0.1552], ["La", "2g", 0, 0.5, 0.6574], ["Co", "1a", 0, 0, 0], ["Ru", "1b", 0.5, 0.5, 0], ["Ru", "1c", 0.5, 0.5, 0.5], ["Ru", "1d", 0, 0, 0.5], ["Si", "2g", 0, 0.5, 0.4187], ["Si", "2g", 0, 0.5, 0.9183]], "relaxed_in": "r²SCAN", "before_relaxation": {"source": "a calculated one, made by putting other elements into a structure from the Materials Project or the Crystallography Open Database and relaxing it with the learned potential PET-OMat", "space_group": "P-4m2", "cell": {"a": 4.196, "c": 14.443}, "sites": [["La", "2g", 0, 0.5, 0.157], ["La", "2g", 0, 0.5, 0.6592], ["Co", "1a", 0, 0, 0], ["Ru", "1b", 0.5, 0.5, 0], ["Ru", "1c", 0.5, 0.5, 0.5], ["Ru", "1d", 0, 0, 0.5], ["Si", "2g", 0, 0.5, 0.4171], ["Si", "2g", 0, 0.5, 0.9165]]}}, "notes_on_the_results": {"notes": ["The formation energy is relative to double hcp La, ferromagnetic fcc Co (lower in r²SCAN than its usual form), hcp Ru and diamond Si.", "No lower state came from starting with parallel or opposed spins. The relaxation ended with a net 0.23 μB in its cell of 12 atoms, which counts as only a trace, so the final run had no spin."]}, "run_times": {"relaxation_and_ground_state": ["The learned potential PET-OMat, first guess at the structure, which DFT may not use (12 atoms): 8 s on 4 vCPUs (AMD EPYC).", "r²SCAN single point, 8 runs (12 atoms): from 18 s (32 k-points, spin-polarised) to 74 s (196 k-points, spin-polarised, light settings) on 4 vCPUs (AMD EPYC), summing to 5.2 min.", "r²SCAN single point, 3 runs (24 atoms, spin-polarised, light settings): from 37 s (100 k-points) to 71 s (128 k-points) on 16 vCPUs (AMD EPYC), summing to 2.6 min.", "r²SCAN relaxation, 2 runs (12 atoms, 243 k-points, spin-polarised, 5 steps): 44 to 45 s each on 16 vCPUs (AMD EPYC).", "r²SCAN single point with band energies (12 atoms, 196 k-points, bands at 103 k-points): 20 s on 16 vCPUs (AMD EPYC).", "Together these used 92 vCPU-minutes."]}}